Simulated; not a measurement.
{"formula": "NiB", "space_group": "Cmcm", "property": "relaxed structure and ground state", "method": {"name": "r²SCAN", "program": "ABINIT 10.8.3", "in_general": "The crystal is relaxed with density functional theory in ABINIT, a plane-wave PAW code, using r²SCAN, a meta-GGA functional, with spin. DFT starts from a learned potential's guess (PET-MAD or PET-OMat) where that lies near the starting structure, and from the starting structure too where the guess goes far. A few collinear magnetic orders are tried wherever a moment survives, and the relaxation keeps the starting symmetry unless such an order lowers it. All this is at 0 K, for perfectly ordered crystals, without zero-point energy, spin–orbit coupling, a Hubbard U or long-range dispersion forces. ABINIT's PAW files are the JTH set, which was made with PBE."}, "structure": {"cell": {"a": 2.921, "b": 7.312, "c": 2.966}, "sites": [["Ni", "4c", 0, 0.1467, 0.25], ["B", "4c", 0, 0.432, 0.25]], "relaxed_in": "r²SCAN", "starting_structure": "a measured one from the Crystallography Open Database", "before_relaxation": {"space_group": "Cmcm", "cell": {"a": 2.925, "b": 7.396, "c": 2.966}, "sites": [["Ni", "4c", 0, 0.146, 0.25], ["B", "4c", 0, 0.44, 0.25]]}}, "values": {"volume_Å3_per_atom": 7.92, "density_g_per_cm3": 7.29, "formation_energy_eV_per_atom": -0.243, "band_gap_eV": 0.0, "magnetic_order": "none"}, "measured": ["Measured at an unlisted temperature: a = 2.925 Å, b = 7.396 Å and c = 2.966 Å (Wyckoff, Crystal Structures, volume 1, 1963; COD 9008947). The relaxed volume is 1.3% smaller. In the measured cell, the relaxed fractional coordinates put every atom within 0.06 Å of its measured place."], "notes_on_the_results": {"notes": ["Relaxed NiB: space group Cmcm, 4 atoms in the primitive cell, 7.92 Å³ per atom, 7.29 g/cm³", "Neighbours: Ni has 7 B (1 at 2.09, 2 at 2.14 and 4 at 2.16 Å) and 6 Ni (4 at 2.57 and 2 at 2.61 Å). B has 2 B at 1.79 Å (112° apart) and 7 Ni (1 at 2.09, 2 at 2.14 and 4 at 2.16 Å).", "Formation energy: −0.243 eV per atom, from ferromagnetic fcc Ni (space group Fm-3m) and α-rhombohedral B (space group R-3m).", "Magnetism: no moments. No lower state came from starting with parallel spins.", "Band gap (r²SCAN): none, so it is a metal. The density of states at the Fermi level, averaged over about 0.1 eV, is 0.26 per eV per atom."]}, "run_times": {"this_calculation": ["ABINIT, r²SCAN single point, 4 runs (4 atoms, light settings): from 82 s (864 k-points) to 3.4 min (864 k-points, spin-polarised) on 16 vCPUs (AMD EPYC), summing to 9.1 min.", "The learned potential PET-OMat, finite-difference Hessian to precondition DFT's relaxation, 2 runs (4 atoms): 7 s each on 4 vCPUs (AMD EPYC).", "ABINIT, r²SCAN relaxation, 2 runs (4 atoms): 2.9 min (560 k-points, 3 steps) and 11 min (3,600 k-points, 2 steps) on 16 vCPUs (AMD EPYC).", "ABINIT, r²SCAN single point with band energies (4 atoms, 1,440 k-points, bands at 529 k-points): 2.7 min on 16 vCPUs (AMD EPYC).", "Together these used 6.9 vCPU-hours."]}}